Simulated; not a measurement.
{"formula": "CsTl2AsO4", "space_group": "Imm2", "property": "spin–orbit splittings at the band edges", "method": {"name": "r²SCAN with spin–orbit coupling", "program": "dft", "known_error": "In our tests on 11 semiconductors with no atom heavier than tellurium, r²SCAN's split-off energies were typically 5% under the measured ones (in Carrier and Wei, arXiv:cond-mat/0403409), while its gaps are usually too narrow, and its spin splittings have had only one test against measurement (Sakano et al., arXiv:1205.3005)."}, "notes": ["The bands, and so the gap, were made self-consistent with spin–orbit coupling, with no atom moved.", "Coordinates of k are in the reciprocal axes of the conventional cell.", "The remaining notes are on the crystal's structure and ground state.", "The gap in r²SCAN is typically 20 to 30% too narrow, by our tests.", "With spin–orbit coupling a gap in r²SCAN is usually too narrow, so it needn't be nearer the real one than the gap without."], "values": {"r²SCAN_gap_without_the_coupling_eV": 3.11, "r²SCAN_gap_with_the_coupling_eV": 3.0, "valence_top_at": "near k = (0.17, 1, 0)", "conduction_bottom_at": "near k = (0, 0.98, 0)", "valence_spin_splitting_meV": 14, "conduction_spin_splitting_meV": 11, "conduction_spin_splitting_coefficient_α_eV_Å": 0.36}, "structure": {"cell": {"a": 5.912, "b": 8.623, "c": 6.758}, "sites": [["Cs", "2a", 0, 0, 0], ["Tl", "4d", 0, 0.2238, 0.4979], ["As", "2b", 0, 0.5, 0.0185], ["O", "4c", 0.2604, 0, 0.3779], ["O", "4d", 0, 0.3358, 0.1567]], "relaxed_in": "r²SCAN", "starting_structure": "a calculated one, made by putting other elements into a structure from the Materials Project or the Crystallography Open Database and relaxing it with the learned potential PET-OMat"}, "ground_state": {"method": "r²SCAN", "program": "dft", "energy_above_hull_meV_per_atom": 29, "magnetic_order": "none"}, "notes_on_the_results": {"notes": ["Without the coupling, neither edge is a threefold level that lies clear of the other bands, so no split-off energy is given.", "Spins at the valence edge: the band's two branches lie 14 meV apart. The edge lies 0.177 Å⁻¹ from the zone-boundary point k = (0, 1, 0), where time reversal makes them meet, and 7.6 meV higher than the band there. Near that point they part by 2αk, with α of 0.24 eV Å along [0 1 0] and next to nothing across it. But the edge lies in a direction in which they part far less, so it has been moved by something else, and no linear coefficient describes it.", "Spins at the conduction edge: the band's two branches lie 11 meV apart. The edge lies 0.015 Å⁻¹ from the zone-boundary point k = (0, 1, 0), where time reversal makes them meet, and 2.6 meV lower than the band there. Near that point they part by 2αk, with a linear coefficient α of 0.36 eV Å along [0 1 0] and next to nothing across it. The spins keep mostly to one axis, along [1 0 0]. Their component along it makes up 100% of their squared length, with each direction of k weighted by its splitting squared. Rashba's pattern makes up 46% of the spins' squared length, with the same weights."]}, "run_times": {"this_property": ["r²SCAN+SOC single point with band energies (8 atoms, 4×4×4 k-mesh, with a search for the band edges over many further k-points): 12 s on 16 vCPUs (AMD EPYC)."]}}